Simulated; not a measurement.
{"series": "Ions by the loss of Me from InMeBrₙ, in the gas", "what_changes": "the number of Br ligands, n", "about": "These values are gathered from the members' own records, and the series may have further members that aren't given here. A pair of members is compared in the methods that have both. The methods disagree on it if two put it in opposite orders, each by more than any stated margin, and it's otherwise too close to tell if one is within that margin. Signs are counted likewise. A percentage is null where the mean size is within the margin. Agreement between methods doesn't show that they're right.", "quantities": [{"quantity": "the threshold at 0 K of dissociative attachment, with the electron on what is lost, in eV", "methods_and_checks": ["A threshold is the least energy that an electron has to bring for the parts at rest, with no barrier or resonance calculated, and a negative one means that the step gives out energy. Single points in PySCF, in a triple-zeta basis with diffuse functions (quadruple zeta for CCSD(T)), on ωB97X-D3(BJ) structures, with a shared spin–orbit shift and, unless the value is vertical, zero-point energy. A member may never have been made. Each ion has the lowest form that any start reached. Other isomers weren't searched for, and may lie lower. Thresholds of attachment aren't checked against measurements."], "members": [{"member": "e⁻ + InMe → In + CH3⁻", "ωB97M-V": 2.17, "PBE0-D3(BJ)": 2.22, "r²SCAN-D4": 2.15, "B2GP-PLYP-D3(BJ)": 2.22, "CCSD(T)": 2.14}, {"member": "e⁻ + InMeBr → InBr + CH3⁻", "ωB97M-V": 0.58, "PBE0-D3(BJ)": 0.72, "r²SCAN-D4": 0.73, "B2GP-PLYP-D3(BJ)": 0.56, "CCSD(T)": 0.5}, {"member": "e⁻ + InMeBr2 → InBr2 + CH3⁻", "ωB97M-V": 2.58, "PBE0-D3(BJ)": 2.57, "r²SCAN-D4": 2.46, "B2GP-PLYP-D3(BJ)": 2.57, "CCSD(T)": 2.57}], "agreement": {"margin": 0.05, "all methods": {"on_each_member's_sign": {"agree": 3, "disagree": 0}, "on_each_pair's_order": {"agree": 3, "disagree": 0}}, "PBE0-D3(BJ) against ωB97M-V": {"on_each_member's_sign": {"agree": 3, "disagree": 0}, "on_each_pair's_order": {"agree": 3, "disagree": 0}, "mean_difference": 0.06, "mean_absolute_difference_as_percent_of_the_mean_size": 3.8, "mean_absolute_difference_in_changes_between_members_as_percent_of_their_mean_size": 7.5}, "r²SCAN-D4 against ωB97M-V": {"on_each_member's_sign": {"agree": 3, "disagree": 0}, "on_each_pair's_order": {"agree": 3, "disagree": 0}, "mean_difference": 0.00333, "mean_absolute_difference_as_percent_of_the_mean_size": 5.4, "mean_absolute_difference_in_changes_between_members_as_percent_of_their_mean_size": 13.5}, "B2GP-PLYP-D3(BJ) against ωB97M-V": {"on_each_member's_sign": {"agree": 3, "disagree": 0}, "on_each_pair's_order": {"agree": 3, "disagree": 0}, "mean_difference": 0.00667, "mean_absolute_difference_as_percent_of_the_mean_size": 1.5, "mean_absolute_difference_in_changes_between_members_as_percent_of_their_mean_size": 3.5}, "CCSD(T) against ωB97M-V": {"on_each_member's_sign": {"agree": 3, "disagree": 0}, "on_each_pair's_order": {"agree": 3, "disagree": 0}, "mean_difference": -0.04, "mean_absolute_difference_as_percent_of_the_mean_size": 2.3, "mean_absolute_difference_in_changes_between_members_as_percent_of_their_mean_size": 3.5}}}, {"quantity": "the threshold at 0 K of dissociative ionisation, in eV", "methods_and_checks": ["A threshold is the least energy that an electron has to bring for the parts at rest, with no barrier or resonance calculated, and a negative one means that the step gives out energy. Single points in PySCF, in a triple-zeta basis with diffuse functions (quadruple zeta for CCSD(T)), on ωB97X-D3(BJ) structures, with a shared spin–orbit shift and, unless the value is vertical, zero-point energy. A member may never have been made. Each ion has the lowest form that any start reached. Other isomers weren't searched for, and may lie lower. The check that follows covers only the members that are marked as within it. On 16 measured thresholds of dissociative ionisation (of halomethanes, three hydrides and three carbonyls), ωB97M-V is off by a mean of 0.25 eV (2.1%), which passes the limit of 3% that was set beforehand, as do its trends."], "members": [{"member": "e⁻ + InMe → In⁺ + CH3 + 2 e⁻", "ωB97M-V": 7.98, "PBE0-D3(BJ)": 7.97, "r²SCAN-D4": 7.93, "B2GP-PLYP-D3(BJ)": 7.9, "CCSD(T)": 7.95}, {"member": "e⁻ + InMeBr → InBr⁺ + CH3 + 2 e⁻", "ωB97M-V": 9.85, "PBE0-D3(BJ)": 9.79, "r²SCAN-D4": 9.76, "B2GP-PLYP-D3(BJ)": 9.74, "CCSD(T)": 9.82}, {"member": "e⁻ + InMeBr2 → InBr2⁺ + CH3 + 2 e⁻", "ωB97M-V": 10.43, "PBE0-D3(BJ)": 10.33, "r²SCAN-D4": 10.25, "B2GP-PLYP-D3(BJ)": 10.33, "CCSD(T)": 10.43}], "agreement": {"margin": 0.05, "all methods": {"on_each_member's_sign": {"agree": 3, "disagree": 0}, "on_each_pair's_order": {"agree": 3, "disagree": 0}}, "PBE0-D3(BJ) against ωB97M-V": {"on_each_member's_sign": {"agree": 3, "disagree": 0}, "on_each_pair's_order": {"agree": 3, "disagree": 0}, "mean_difference": -0.0567, "mean_absolute_difference_as_percent_of_the_mean_size": 0.6, "mean_absolute_difference_in_changes_between_members_as_percent_of_their_mean_size": 3.7}, "r²SCAN-D4 against ωB97M-V": {"on_each_member's_sign": {"agree": 3, "disagree": 0}, "on_each_pair's_order": {"agree": 3, "disagree": 0}, "mean_difference": -0.107, "mean_absolute_difference_as_percent_of_the_mean_size": 1.1, "mean_absolute_difference_in_changes_between_members_as_percent_of_their_mean_size": 5.3}, "B2GP-PLYP-D3(BJ) against ωB97M-V": {"on_each_member's_sign": {"agree": 3, "disagree": 0}, "on_each_pair's_order": {"agree": 3, "disagree": 0}, "mean_difference": -0.0967, "mean_absolute_difference_as_percent_of_the_mean_size": 1.0, "mean_absolute_difference_in_changes_between_members_as_percent_of_their_mean_size": 1.2}, "CCSD(T) against ωB97M-V": {"on_each_member's_sign": {"agree": 3, "disagree": 0}, "on_each_pair's_order": {"agree": 3, "disagree": 0}, "mean_difference": -0.02, "mean_absolute_difference_as_percent_of_the_mean_size": 0.2, "mean_absolute_difference_in_changes_between_members_as_percent_of_their_mean_size": 1.2}}}, {"quantity": "the threshold at 0 K of dissociative attachment, with the electron on what remains, in eV", "methods_and_checks": ["A threshold is the least energy that an electron has to bring for the parts at rest, with no barrier or resonance calculated, and a negative one means that the step gives out energy. Single points in PySCF, in a triple-zeta basis with diffuse functions (quadruple zeta for CCSD(T)), on ωB97X-D3(BJ) structures, with a shared spin–orbit shift and, unless the value is vertical, zero-point energy. A member may never have been made. Each ion has the lowest form that any start reached. Other isomers weren't searched for, and may lie lower. Thresholds of attachment aren't checked against measurements."], "members": [{"member": "e⁻ + InMe → In⁻ + CH3", "note": "One determinant may give only part of the spin–orbit lowering of the free In⁻, so thresholds that produce it may be too high.", "ωB97M-V": 1.98, "PBE0-D3(BJ)": 1.77, "r²SCAN-D4": 1.57, "B2GP-PLYP-D3(BJ)": 1.94, "CCSD(T)": 1.9}, {"member": "e⁻ + InMeBr → InBr⁻ + CH3", "ωB97M-V": 0.1, "PBE0-D3(BJ)": 0.05, "r²SCAN-D4": -0.05, "B2GP-PLYP-D3(BJ)": 0.01, "CCSD(T)": 0.01}, {"member": "e⁻ + InMeBr2 → InBr2⁻ + CH3", "ωB97M-V": -0.67, "PBE0-D3(BJ)": -0.71, "r²SCAN-D4": -0.87, "B2GP-PLYP-D3(BJ)": -0.8, "CCSD(T)": -0.75}], "agreement": {"margin": 0.05, "all methods": {"on_each_member's_sign": {"agree": 2, "disagree": 0, "too_close_to_tell": 1}, "on_each_pair's_order": {"agree": 3, "disagree": 0}}, "PBE0-D3(BJ) against ωB97M-V": {"on_each_member's_sign": {"agree": 2, "disagree": 0, "too_close_to_tell": 1}, "on_each_pair's_order": {"agree": 3, "disagree": 0}, "mean_difference": -0.1, "mean_absolute_difference_as_percent_of_the_mean_size": 10.9, "mean_absolute_difference_in_changes_between_members_as_percent_of_their_mean_size": 6.4}, "r²SCAN-D4 against ωB97M-V": {"on_each_member's_sign": {"agree": 2, "disagree": 0, "too_close_to_tell": 1}, "on_each_pair's_order": {"agree": 3, "disagree": 0}, "mean_difference": -0.253, "mean_absolute_difference_as_percent_of_the_mean_size": 27.6, "mean_absolute_difference_in_changes_between_members_as_percent_of_their_mean_size": 9.8}, "B2GP-PLYP-D3(BJ) against ωB97M-V": {"on_each_member's_sign": {"agree": 2, "disagree": 0, "too_close_to_tell": 1}, "on_each_pair's_order": {"agree": 3, "disagree": 0}, "mean_difference": -0.0867, "mean_absolute_difference_as_percent_of_the_mean_size": 9.5, "mean_absolute_difference_in_changes_between_members_as_percent_of_their_mean_size": 3.4}, "CCSD(T) against ωB97M-V": {"on_each_member's_sign": {"agree": 2, "disagree": 0, "too_close_to_tell": 1}, "on_each_pair's_order": {"agree": 3, "disagree": 0}, "mean_difference": -0.0833, "mean_absolute_difference_as_percent_of_the_mean_size": 9.1, "mean_absolute_difference_in_changes_between_members_as_percent_of_their_mean_size": 0.4}}}]}